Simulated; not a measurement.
{"formula": "CaB12", "space_group": "Fm-3m", "property": "electric field gradients and quadrupole couplings", "method": {"name": "r²SCAN", "program": "dft", "known_error": "In our tests on 74 crystals, 83 quadrupole couplings of various elements lay typically 10% from the measured ones, and within 25% four times in five, though small ones can be far off."}, "notes": ["The gradients are for atoms at rest. Vzz is the tensor's principal value of largest size. A coupling is the size of eQVzz/h, for the isotope's tabulated quadrupole moment Q (Stone, IAEA, INDC(NDS)-0833, 2021)."], "caution": "Some of these results are doubtful; see the notes after them.", "structure": {"cell": {"a": 7.507}, "sites": [["Ca", "4a", 0, 0, 0], ["B", "48i", 0.5, 0.1681, 0.1681]], "relaxed_in": "r²SCAN", "starting_structure": "a calculated one from the Open Quantum Materials Database"}, "values": {"sites": {"Ca": {"Vzz_1e21_V_per_m2": 0.0}, "B": {"Vzz_1e21_V_per_m2": 1.34, "asymmetry": 0.83, "Vzz_axis": "along ⟨110⟩", "isotope": "11B", "quadrupole_coupling_size_MHz": 1.31, "highest_NQR_line_MHz": 0.727}}}, "ground_state": {"method": "r²SCAN", "program": "dft", "energy_above_hull_meV_per_atom": 112, "magnetic_order": "none"}, "notes_on_the_results": {"notes": ["By Löwdin's projections, B's p orbital along the axis of Vzz holds 0.70 electrons, and the two across it 0.83 each on average. These counts move charge from anions to cations, so they compare only between sites with like neighbours, and to about 0.03 electron. In our tests an imbalance of under 0.2 electron followed the gradient poorly.", "Where the asymmetry is near 1, Vzz's sign and axis say little.", "The remaining notes are on the crystal's structure and ground state.", "The ground state's bands, in r²SCAN, touch or overlap only slightly, and that functional can close a real gap."]}, "run_times": {"this_property": ["r²SCAN single point with electric field gradients (13 atoms, 7×7×7 k-mesh): 3 s on 4 vCPUs (Intel Xeon).", "r²SCAN single point (13 atoms, 7×7×7 k-mesh): 3 s on 4 vCPUs (AMD EPYC).", "Together these used 24 vCPU-seconds."]}}